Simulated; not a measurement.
{"formula": "CsScP2Se4S3", "space_group": "C2", "property": "spin–orbit splittings at the band edges", "method": {"name": "r²SCAN with spin–orbit coupling", "program": "dft", "known_error": "In our tests on 11 semiconductors with no atom heavier than tellurium, r²SCAN's split-off energies were typically 5% under the measured ones (in Carrier and Wei, arXiv:cond-mat/0403409), while its gaps are usually too narrow, and its spin splittings have had only one test against measurement (Sakano et al., arXiv:1205.3005)."}, "notes": ["The bands, and so the gap, were made self-consistent with spin–orbit coupling, with no atom moved.", "Coordinates of k are in the reciprocal axes of the conventional cell.", "The remaining notes are on the crystal's structure and ground state.", "The gap in r²SCAN+rVV10 is typically 20 to 30% too narrow, by our tests."], "structure": {"cell": {"a": 9.029, "b": 10.075, "c": 6.777, "beta": 100.34}, "sites": [["Cs", "2a", 0, 0, 0], ["Sc", "2b", 0, 0.5911, 0.5], ["P", "4c", 0.1916, 0.244, 0.5836], ["Se", "4c", 0.1583, 0.6206, 0.203], ["Se", "4c", 0.208, 0.7679, 0.6833], ["S", "2b", 0, 0.1156, 0.5], ["S", "4c", 0.1345, 0.4048, 0.7312]], "relaxed_in": "r²SCAN+rVV10", "starting_structure": "a calculated one from the Open Quantum Materials Database"}, "values": {"r²SCAN_gap_without_the_coupling_eV": 1.83, "r²SCAN_gap_with_the_coupling_eV": 1.79, "valence_top_at": "near k = (0.29, 0, −0.27)", "conduction_bottom_at": "near k = (0.06, 0, −0.16)", "valence_spin_splitting_meV": 62, "conduction_spin_splitting_meV": 3}, "ground_state": {"method": "r²SCAN+rVV10", "program": "dft", "energy_above_hull_meV_per_atom": 5, "magnetic_order": "none"}, "notes_on_the_results": {"notes": ["Without the coupling, neither edge is a threefold level that lies clear of the other bands, so no split-off energy is given.", "Spins at the valence edge: the band's two branches lie 62 meV apart, with their spins roughly along [1 0 3]. The edge is a valley away from the k-points at which time reversal makes them meet, so it has no linear coefficient. Of such points the band comes nearest to the edge at Γ, 45 meV lower, near which its branches part by 2αk, with α of 0.10 eV Å along [1 0 −2], under 0.05 along [0 1 0], and next to nothing at right angles to both.", "Spins at the conduction edge: the band's two branches lie 2.8 meV apart. The edge lies 0.146 Å⁻¹ from Γ, where time reversal makes them meet, and 2.8 meV lower than the band there. Near Γ they part by 2αk, with α of 0.15 eV Å along [3 0 1] and next to nothing across it. But the edge lies in a direction in which they part far less, so it has been moved by something else, and no linear coefficient describes it."]}, "run_times": {"this_property": ["r²SCAN single point, 2 runs (11 atoms): 11 s (36 k-points) and 25 s (147 k-points) on 4 vCPUs (Intel Xeon).", "r²SCAN single point with band energies (11 atoms, 36 k-points, bands at 84 k-points): 14 s on 16 vCPUs (Intel Xeon).", "r²SCAN single point with band energies (11 atoms, 36 k-points, bands at 15 k-points): 10 s on 4 vCPUs (AMD EPYC).", "r²SCAN+SOC single point with band energies (11 atoms, 36 k-points, with a search for the band edges over many further k-points): 29 s on 16 vCPUs (AMD EPYC).", "Together these used 15 vCPU-minutes."]}}